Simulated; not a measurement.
{"formula": "CaGa2", "space_group": "P6_3/mmc", "property": "electron–phonon coupling and superconductivity", "method": {"name": "Harmonic phonons and their coupling to the electrons by linear response in r²SCAN, without spin–orbit coupling, and then the isotropic Eliashberg equations, with an assumed μ* of 0.13, the conventional value (arXiv:cond-mat/9604124), which we take at the phonons' root mean square energy", "program": "dft", "known_error": "In our tests on 39 superconductors it gave 0.3 to 5.5 times the measured transition temperature, and typically 1.3 times, on 20 its λ was typically 1.5 times the value inferred from experiment, and a few metals that hardly superconduct, or don't, got transitions of up to 12 K."}, "notes": ["The mesh of phonons stands for a supercell 13 Å wide. The electrons' smearing of 0.4 eV, with which the phonons were calculated, can hide a weak charge-density wave. For the sums over the Fermi surface, the phonons and their coupling were interpolated onto a much denser mesh.", "A transition temperature of zero means that none was found down to 0.1 K."], "caution": "Some of these results are doubtful; see the notes after them.", "structure": {"cell": {"a": 4.443, "c": 7.363}, "sites": [["Ca", "2b", 0, 0, 0.25], ["Ga", "4f", "1/3", "2/3", 0.0433]], "relaxed_in": "r²SCAN", "starting_structure": "a calculated one from the Materials Project"}, "values": {"electron_phonon_coupling_lambda": 0.1, "lambda_by_the_element_that_moves": {"Ca": 0.03, "Ga": 0.07}, "three_lowest_branches_share_of_lambda_percent": 22, "most_strongly_coupled_share_of_the_zone_that_gives_half_of_lambda_percent": 12, "superconducting_temperature_K": 0.0, "superconducting_temperature_at_other_mu_star_K": {"0.10": 0, "0.16": 0}, "superconducting_temperature_anisotropic_K": 0.0, "sommerfeld_coefficient_with_phonon_enhancement_mJ_per_K2_per_mol_of_formula_units": 0.67, "states_of_both_spins_at_fermi_level_per_eV_per_atom": 0.09, "plasma_energy_eV": 1.9, "root_mean_square_fermi_speed_1e6_m_per_s": 0.59, "coupling_weighted_logarithmic_mean_phonon_energy_meV": 16, "coupling_weighted_root_mean_square_phonon_energy_meV": 19, "lambda_times_mean_square_phonon_energy_meV2": 34, "phonon_energy_below_which_half_of_lambda_lies_meV": 17, "highest_phonon_energy_meV": 31}, "ground_state": {"method": "r²SCAN", "program": "dft", "energy_above_hull_meV_per_atom": 0, "magnetic_order": "none"}, "notes_on_the_results": {"notes": ["With an eighth of the points on the mesh for the Fermi surface, λ comes out 12% lower. That is usually mostly the coarser mesh's own error, and no error bar. The full mesh's density of states is within 3% of the converged one. The phonons' own mesh wasn't refined. At q = (0.5, 0, 0) and q = (0.5, 0, 0.5) in the reciprocal axes of the cell that is given, where a distortion would double the primitive cell, the phonons are merely interpolated, so an instability there could be missed."]}, "run_times": {"this_property": ["r²SCAN single point, 2 runs (6 atoms): 7 s (75 k-points) and 9 s (847 k-points) on 4 vCPUs (AMD EPYC).", "r²SCAN relaxation (6 atoms, 405 k-points, 2 steps): 9 s on 4 vCPUs (AMD EPYC).", "r²SCAN DFPT electron–phonon coupling with its ground state, Boltzmann resistivity and Eliashberg equations (6 atoms, 144 k-points, 18-point q-mesh, 3,888-point fine k- and q-mesh): 12 min on 16 vCPUs (AMD EPYC).", "Together these used 3.3 vCPU-hours."]}}